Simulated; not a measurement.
{"material": "Ce(111) on TiAl-ended Ti₃AlC(001) (antiperovskite structure)", "family": "metal films on conducting carbides and nitrides", "design": {"metal": "Ce(111)", "substrate": "Ti3AlC(001):TiAl"}, "method": "The DFT code. r²SCAN+rVV10 with PAW at 450 eV, with spin where the film is Fe, Co, Ni or Cr. A film of four planes (six for Ga, Sb and Bi) is strained to share a cell with the ceramic's slab, usually of up to 140 atoms. PET-MAD picks the best of 16 placings, and DFT relaxes the ceramic's upper half and the film's two nearest planes, with the rest of the film rigid. Each material's crystal and surface energy were calculated once beforehand, and aren't among a design's timed runs.", "check_against_measurements": {"summary": "The work of adhesion was compared with published wetting, mostly read at second hand (Samsonov 1980, Xiao 1996, Nicholas 1998, Frage 2002, and others). Nearly all is of liquid drops, whose works were divided by 0.78, the median ratio of the liquids' measured tensions to the calculated surface energies. Only six pairs on these crystals were scored, too few for a verdict. Changes between Ag, Cu, Co and Ni on TiN were 0.89 J/m² off, against 1.68 for predicting none. The one change of substrate was 2.7 J/m² off, against a single doubtful angle for Co on ZrN, so the least change is supported only for a change of metal. On TiN and TiC, Ag, Cu, Co and Sn came out 0.5 to 1.2 J/m² too high. Pairs that reacted in the laboratory or were disputed were left out, though some are allowed here, such as Co on TiC. The angle was not scored, and the height is unchecked. Those six are all on the rock salt structure. Two that were found later, Cu on Mo₂C and Ag on Ti₂SnC, were missed by 0.1 and 0.2 J/m². The second was calculated to wet fully, so its value is just twice silver's surface energy. The other structures are unchecked, as are films of Sb, Bi and compounds.", "properties": {"work of adhesion": {"bar": "missed, with an error in a change of 1.30 J/m² where at most 0.45 was allowed, on 4 independent changes where 8 were needed", "least_change_taken_as_resolved": "1.5 J/m²"}}}, "no_result": "A structure did not settle.", "run_times": ["search of a film's placings with PET-MAD (140 atoms): 199 s on 16 vCPUs (AMD EPYC).", "r²SCAN+rVV10 relaxation of a slab, 8 runs (60 to 140 atoms): 1,464 to 5,302 s each on 16 vCPUs (AMD EPYC, Intel Xeon).", "r²SCAN+rVV10 relaxation of a slab (80 atoms): 29 s on 16 vCPUs (AMD EPYC)."]}